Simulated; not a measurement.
{"formula": "RbHSO4", "space_group": "Pc", "property": "band gap", "method": {"name": "HSE06, without phonons or spin–orbit coupling, but for the values that name the coupling", "program": "dft"}, "notes": ["Coordinates of k are in the reciprocal axes of the conventional cell."], "values": {"band_gap_eV": 7.37, "gap_type": "indirect", "valence_top_at": "zone-boundary point k = (0, 0.5, 0)", "conduction_bottom_at": "Γ", "least_direct_gap_eV": 7.43, "least_direct_gap_at": "Γ", "band_gap_with_spin_orbit_eV": 7.37}, "structure": {"cell": {"a": 14.347, "b": 4.585, "c": 14.774, "beta": 120.9}, "sites": [["Rb", "2a", 0, 0.0139, 0], ["Rb", "2a", 0.2508, 0.4184, 0.3296], ["Rb", "2a", 0.5001, 0.1557, 0.7511], ["Rb", "2a", 0.7466, 0.4088, 0.579], ["H", "2a", 0.0035, 0.4313, 0.3046], ["H", "2a", 0.246, 0.0214, 0.0222], ["H", "2a", 0.4974, 0.4032, 0.0653], ["H", "2a", 0.7553, 0.0144, 0.2772], ["S", "2a", 0.2527, 0.4548, 0.0855], ["S", "2a", 0.4991, 0.0201, 0.9874], ["S", "2a", 0.7475, 0.4455, 0.3338], ["S", "2a", 0.997, 0.0084, 0.743], ["O", "2a", 0.0398, 0.2364, 0.3313], ["O", "2a", 0.0908, 0.0946, 0.7362], ["O", "2a", 0.1567, 0.4726, 0.5906], ["O", "2a", 0.215, 0.2211, 0.9947], ["O", "2a", 0.2911, 0.2993, 0.5492], ["O", "2a", 0.3397, 0.3263, 0.1823], ["O", "2a", 0.4004, 0.0961, 0.8892], ["O", "2a", 0.4972, 0.1922, 0.0797], ["O", "2a", 0.5011, 0.2828, 0.5177], ["O", "2a", 0.5973, 0.1054, 0.9883], ["O", "2a", 0.6596, 0.3179, 0.3426], ["O", "2a", 0.7105, 0.3031, 0.7617], ["O", "2a", 0.7831, 0.2167, 0.2775], ["O", "2a", 0.8438, 0.4912, 0.9354], ["O", "2a", 0.9096, 0.1176, 0.146], ["O", "2a", 0.9586, 0.2433, 0.7838]], "relaxed_in": "r²SCAN", "starting_structure": "a calculated one from the Materials Project"}, "ground_state": {"method": "r²SCAN", "program": "dft", "energy_above_hull_meV_per_atom": 0, "band_gap_eV": 6.22, "magnetic_order": "none"}, "notes_on_the_results": {"notes": ["Spin–orbit coupling doesn't change the gap in r²SCAN on this structure, and so is taken not to change HSE06's."], "on_the_method": {"known_error": "In our tests on 19 crystals other than halides to which it gave over 6 eV, HSE06 missed the measured gap, mostly an edge of absorption, by 0.65 eV on average, and was usually too narrow."}}, "run_times": {"this_property": ["HSE06 single point with band energies (56 atoms, 12 k-points, bands at 6 k-points): 1.9 min on 32 vCPUs (Intel Xeon).", "r²SCAN+SOC single point with band energies (56 atoms, 15 k-points, with a search for the band edges over many further k-points): 6.6 min on 16 vCPUs (Intel Xeon).", "Together these used 2.8 vCPU-hours.", "Of these, the runs added for a study of the band edges with spin–orbit coupling (methods run: r²SCAN+SOC) used 1.8 vCPU-hours.", "A calculation may also rest on runs that weren't added for it."]}}